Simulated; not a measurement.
{"formula": "Y3Co4Ni2", "space_group": "P-6m2", "property": "magnetic ground state among collinear orders", "method": {"name": "r²SCAN", "program": "dft", "known_error": "On metals of V to Ni other than oxides and halides in our tests, it told rightly whether a magnet has a net moment or is an antiferromagnet in 82 of 96, made strong magnets' net moments 14% too large on average, and gave moments to 13 of 22 that have no magnetic order. Its competing phases and elements may have used any of our builds. Put on one zero, their energies agreed within 0.13 meV per atom in nine of ten, but about one magnetic run in fifty ended in another state."}, "notes": ["The moments are spins alone, and a site's is that within a sphere whose radius is about 0.4 of its atom's shortest bond.", "A label such as Y1 counts that element's sites, in the structure's order.", "The polarisation is averaged over about 0.1 eV.", "Moments that are too large can reverse the polarisation's sign, as they do in iron.", "r²SCAN puts the magnetic metals Cr, Fe and Co too low in energy beside many of their compounds, so one that has been made can seem unstable, most of all where that element is among its competing phases.", "In our tests r²SCAN made most magnetic metals' net moments too large, a few by over half. A weak moment can be several times too large, and even a large one may not be real."], "caution": "Some of these results are doubtful; see the notes after them.", "structure": {"cell": {"a": 3.911, "c": 23.748}, "sites": [["Y", "2g", 0, 0, 0.0834], ["Y", "2g", 0, 0, 0.2514], ["Y", "2g", 0, 0, 0.4188], ["Co", "1c", "1/3", "2/3", 0], ["Co", "1e", "2/3", "1/3", 0], ["Co", "2h", "1/3", "2/3", 0.1672], ["Co", "2h", "1/3", "2/3", 0.3344], ["Co", "2i", "2/3", "1/3", 0.335], ["Ni", "1d", "1/3", "2/3", 0.5], ["Ni", "1f", "2/3", "1/3", 0.5], ["Ni", "2i", "2/3", "1/3", 0.1672]], "relaxed_in": "r²SCAN", "starting_structure": "a calculated one from the Alexandria database"}, "values": {"magnetic_order": "ferrimagnetic", "kind_of_order_is_decided_in_this_method": true, "net_moment_μB_per_formula_unit": 1.63, "magnetisation_T": 0.12, "site_moments_μB": {"Y1": -0.04, "Y2": -0.04, "Y3": -0.08, "Co1": 1.65, "Co2": 1.67, "Co3": -1.68, "Co4": 1.65, "Co5": 1.66, "Ni1": -0.42, "Ni2": -0.42, "Ni3": -0.73}, "spin_polarisation_at_fermi_level_percent": 52, "list_of_orders": [{"order": "the ground state's order (spins opposed in all of the Co3–Co4 pairs at 4.06 Å, all of the Co2–Ni3 pairs at 4.07 Å and none of the Co5–Co5 pairs at 7.93 Å)", "energy_meV_per_magnetic_atom": -14.2}, {"order": "spins opposed in half of the Co3–Co4 pairs at 4.06 Å, half of the Co2–Ni3 pairs at 4.07 Å and none of the Co5–Co5 pairs at 7.93 Å", "energy_meV_per_magnetic_atom": -10.1}, {"order": "spins opposed in all of the Co3–Co4 pairs at 4.06 Å, all of the Co2–Ni3 pairs at 4.07 Å and all of the Co5–Co5 pairs at 7.93 Å", "energy_meV_per_magnetic_atom": -8.3}, {"order": "parallel spins", "energy_meV_per_magnetic_atom": 0}]}, "ground_state": {"method": "r²SCAN", "program": "dft", "energy_above_hull_meV_per_atom": 75}, "notes_on_the_results": {"notes": ["By their coarse meshes of k-points, the list's energies can be several meV off.", "Spins are parallel out to 3.91 Å, and opposed in all of the Co2–Ni3 pairs at 3.97 Å and in all of the Co3–Co4 pairs at 3.97 Å. That leaves out the Ni atoms with smaller moments.", "This is the lowest state found from 77 collinear starts. The list's distances and energies, per magnetic atom, are from rougher runs with fewer k-points, on the structure relaxed from parallel spins. With the two compared states relaxed and with the full k-points, this state lies 22 meV per magnetic atom below parallel spins. The list leaves out further states, from −8.9 up. The atoms that count as magnetic here are all of the Co and half of the Ni."]}}